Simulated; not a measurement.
{"formula": "Ca2PdIn8", "space_group": "P4/mmm", "property": "plasma frequency and Fermi velocity", "method": {"name": "r²SCAN", "program": "The DFT code and BoltzTraP2 26.3.1", "known_error": "In our tests on 28 metals, its plasma frequencies missed the measured ones by 13% in the median and were mostly too high, most of all in the magnets Fe and FeSn, at 1.7 and 2.6 times the measured."}, "notes": ["BoltzTraP2 interpolated the bands from 528 irreducible k-points. The sums over the Fermi surface are at 300 K, without spin–orbit coupling. The plasma frequency is Drude's, unscreened. All electrons are taken to have one mean free path λ, which isn't calculated. Correlations that make electrons heavier are left out."], "structure": {"cell": {"a": 4.704, "c": 12.14}, "sites": [["Ca", "2g", 0, 0, 0.3092], ["Pd", "1a", 0, 0, 0], ["In", "2e", 0, 0.5, 0.5], ["In", "2h", 0.5, 0.5, 0.3033], ["In", "4i", 0, 0.5, 0.1247]], "relaxed_in": "r²SCAN", "starting_structure": "a calculated one from the Alexandria database"}, "values": {"plasma_frequency_eV": 5.34, "rms_fermi_velocity_1e5_m_per_s": 8.2, "resistivity_times_mean_free_path_1e-16_ohm_m2": 15.2, "lowest_plasma_frequency_eV": 4.65, "highest_plasma_frequency_eV": 5.65, "resistivity_times_mean_free_path_along_best_axis_1e-16_ohm_m2": 14.1, "resistivity_times_mean_free_path_along_worst_axis_1e-16_ohm_m2": 18.1}, "ground_state": {"method": "r²SCAN", "program": "dft", "energy_above_hull_meV_per_atom": 19, "magnetic_order": "none"}, "notes_on_the_results": {"notes": ["The plasma frequency is 5.65 eV in the ab plane and 4.65 along c, with a root mean square of 5.34. On their own k-mesh, these sums have 0.40 states per eV and atom at the Fermi level.", "The resistivity times λ is 14.1 × 10⁻¹⁶ Ω m² in the ab plane and 18.1 along c, with a harmonic mean of 15.2."]}, "run_times": {"this_property": ["r²SCAN single point with band energies (11 atoms, 196 k-points, bands at 40 k-points): 19 s on 4 vCPUs (AMD EPYC).", "r²SCAN single point with band energies, 6 runs (11 atoms, 196 k-points): from 13 s (bands at 198 k-points) to 38 s (bands at 320 k-points) on 16 vCPUs, summing to 2.1 min.", "BoltzTraP2, band interpolation and Boltzmann transport, 4 runs (11 atoms): from 7 s (6 bands, 40 irreducible k-points) to 10 s (6 bands, 528 irreducible k-points) on 4 vCPUs (AMD EPYC), summing to 35 s.", "Together these used 38 vCPU-minutes."]}}